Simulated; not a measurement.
{"formula": "C12H14N2S6", "space_group": "P-1", "property": "electric field gradients and quadrupole couplings", "method": {"name": "r²SCAN+rVV10", "program": "dft", "known_error": "In our tests on 74 crystals, 83 quadrupole couplings of various elements lay typically 10% from the measured ones, and within 25% four times in five, though small ones can be far off."}, "notes": ["The gradients are for atoms at rest. Vzz is the tensor's principal value of largest size. A coupling is the size of eQVzz/h, for the isotope's tabulated quadrupole moment Q (Stone, IAEA, INDC(NDS)-0833, 2021). A site's number counts its element's sites in the structure's order.", "Our tests had no ²H, and no ¹⁴N in a molecule. Where water or a CH₃, NH₃ or NH₄ group turns, a measured coupling is an average, and can be far smaller."], "caution": "Some of these results are doubtful; see the notes after them.", "structure": {"cell": {"a": 4.263, "b": 7.075, "c": 12.701, "alpha": 90.79, "beta": 97.17, "gamma": 97.72}, "sites": [["C", "2i", 0.0272, 0.4453, 0.2827], ["C", "2i", 0.0567, 0.2538, 0.4488], ["C", "2i", 0.2447, 0.3645, 0.37], ["C", "2i", 0.2632, 0.42, 0.1146], ["C", "2i", 0.3528, 0.7134, 0.2067], ["C", "2i", 0.4568, 0.5338, 0.0465], ["H", "2i", 0.0936, 0.6585, 0.514], ["H", "2i", 0.0884, 0.4411, 0.6862], ["H", "2i", 0.0984, 0.8692, 0.5905], ["H", "2i", 0.1518, 0.6676, 0.7559], ["H", "2i", 0.217, 0.201, 0.5122], ["H", "2i", 0.3854, 0.2701, 0.3331], ["H", "2i", 0.4117, 0.4826, 0.4097], ["N", "2i", 0.2085, 0.5282, 0.2001], ["S", "2i", 0.127, 0.1911, 0.0948], ["S", "2i", 0.3399, 0.8726, 0.3005], ["S", "2i", 0.4387, 0.2334, 0.9027]], "relaxed_in": "r²SCAN+rVV10", "starting_structure": "a measured one from the Crystallography Open Database"}, "values": {"sites": {"C1": {"Vzz_1e21_V_per_m2": 3.93, "asymmetry": 0.22}, "C2": {"Vzz_1e21_V_per_m2": 0.73, "asymmetry": 0.24}, "C3": {"Vzz_1e21_V_per_m2": 0.91, "asymmetry": 0.67}, "C4": {"Vzz_1e21_V_per_m2": -2.21, "asymmetry": 0.83}, "C5": {"Vzz_1e21_V_per_m2": -2.05, "asymmetry": 0.97}, "C6": {"Vzz_1e21_V_per_m2": -1.65, "asymmetry": 0.12}, "H1": {"Vzz_1e21_V_per_m2": 2.82, "asymmetry": 0.02, "isotope": "2H", "quadrupole_coupling_size_MHz": 0.195, "highest_NQR_line_MHz": 0.147}, "H2": {"Vzz_1e21_V_per_m2": 2.66, "asymmetry": 0.07, "isotope": "2H", "quadrupole_coupling_size_MHz": 0.184, "highest_NQR_line_MHz": 0.141}, "H3": {"Vzz_1e21_V_per_m2": 2.75, "asymmetry": 0.03, "isotope": "2H", "quadrupole_coupling_size_MHz": 0.19, "highest_NQR_line_MHz": 0.144}, "H4": {"Vzz_1e21_V_per_m2": 2.63, "asymmetry": 0.08, "isotope": "2H", "quadrupole_coupling_size_MHz": 0.182, "highest_NQR_line_MHz": 0.14}, "H5": {"Vzz_1e21_V_per_m2": 2.78, "asymmetry": 0.02, "isotope": "2H", "quadrupole_coupling_size_MHz": 0.192, "highest_NQR_line_MHz": 0.145}, "H6": {"Vzz_1e21_V_per_m2": 2.71, "asymmetry": 0.03, "isotope": "2H", "quadrupole_coupling_size_MHz": 0.187, "highest_NQR_line_MHz": 0.142}, "H7": {"Vzz_1e21_V_per_m2": 2.72, "asymmetry": 0.03, "isotope": "2H", "quadrupole_coupling_size_MHz": 0.188, "highest_NQR_line_MHz": 0.142}, "N": {"Vzz_1e21_V_per_m2": -5.67, "asymmetry": 0.16, "Vzz_axis": "at 90° to its shortest bond (to C)", "isotope": "14N", "quadrupole_coupling_size_MHz": 2.8, "highest_NQR_line_MHz": 2.21}, "S1": {"Vzz_1e21_V_per_m2": -20.9, "asymmetry": 0.41, "isotope": "33S", "quadrupole_coupling_size_MHz": 35.0, "highest_NQR_line_MHz": 18.0}, "S2": {"Vzz_1e21_V_per_m2": -21.2, "asymmetry": 0.51, "isotope": "33S", "quadrupole_coupling_size_MHz": 35.5, "highest_NQR_line_MHz": 18.5}, "S3": {"Vzz_1e21_V_per_m2": 17.7, "asymmetry": 0.81, "isotope": "33S", "quadrupole_coupling_size_MHz": 29.7, "highest_NQR_line_MHz": 16.4}}}, "ground_state": {"method": "r²SCAN+rVV10", "program": "dft", "energy_above_hull_meV_per_atom": 166, "magnetic_order": "none"}, "notes_on_the_results": {"notes": ["By Löwdin's projections, N's p orbital along the axis of Vzz holds 1.47 electrons, and the two across it 1.19 each on average. These counts move charge from anions to cations, so they compare only between sites with like neighbours, and to about 0.03 electron. In our tests such counts followed large changes of a gradient, but not always those of about 10%.", "Where the asymmetry is near 1, Vzz's sign and axis say little.", "The remaining notes are on the crystal's structure and ground state.", "In our tests on crystals of molecules, so narrow a gap in r²SCAN+rVV10 was typically 25 to 40% narrower than HSE06's, which may itself be too narrow."]}, "run_times": {"this_property": ["r²SCAN+rVV10 single point with electric field gradients (34 atoms, 112 k-points): 25 s on 16 vCPUs (Intel Xeon).", "r²SCAN+rVV10 single point (34 atoms, 112 k-points): 25 s on 16 vCPUs (Intel Xeon).", "Together these used 13 vCPU-minutes."]}}